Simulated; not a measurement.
{"formula": "LaSe2", "space_group": "P2_1/c", "property": "point defect", "of": {"defect": "F on Se's site", "site": ["Se", "4e", 0.4978, 0.6762, 0.384]}, "method": {"name": "DD-RSH-CAM supercell at one k-point, with the atoms held where r²SCAN+rVV10 left them after a search in PBEsol, and corrected for its size", "program": "VASP 6.6.1, with our DFT code for the band gap and the permittivities, our DFT code for the step to the valence-band top, and pydefect 0.10.1 for the correction", "known_error": "Seventeen donors' levels were 0.19 eV from measured ones on average, but the six deeper than 0.1 eV were 0.4 off and the worst 1.7. Any check of this hybrid's levels against measurement, here or in the notes, used r²SCAN's step from the supercell's highest filled level to the valence-band top. None was repeated with the hybrid's own step, which is used here. That step is calculated in our DFT code, and is taken to be the same in VASP."}, "notes": ["Only the nearest neighbours are listed, so longer bonds may be left out."], "caution": "Some of these results are doubtful; see the notes after them.", "structure": {"cell": {"a": 8.585, "b": 4.262, "c": 8.516, "beta": 90.16}, "sites": [["La", "4e", 0.2236, 0.2211, 0.3727], ["Se", "4e", 0.1344, 0.7418, 0.1253], ["Se", "4e", 0.4978, 0.6762, 0.384]], "relaxed_in": "r²SCAN+rVV10", "starting_structure": "a calculated one from the Materials Project"}, "values": {"host_band_gap_eV": 0.58, "stable_charges": [1, -1], "transition_levels": [{"charges": "+1/-1", "above_valence_band_eV": 0.19, "below_conduction_band_eV": 0.39}]}, "ground_state": {"method": "r²SCAN+rVV10", "program": "our DFT code", "energy_above_hull_meV_per_atom": 0, "magnetic_order": "none"}, "notes_on_the_results": {"notes": ["Charges from +1 to −1 were calculated, in a supercell of 48 atoms whose images lie 12.0 Å apart. There, at one mean-value k-point, away from Γ, VASP relaxed ten defect structures with PBEsol, and then, with r²SCAN+rVV10, the best at each charge that the defect held. A relaxation stops, often at its first step in the second functional, once it is predicted to gain under 4 meV more in the first or 8 meV in the second, and that gain is counted. One that runs out of steps may have up to 50 meV left. The size correction (after Kumagai and Oba) uses a static permittivity of 17 to 41 by axis. Of two sites it is on the one that is lowest at a charge of +1, by 0.33 eV in PBEsol. Its other charges were started only there, and on another site its levels may differ.", "VASP then ran DD-RSH-CAM on four of the defect's structures and on the perfect cell, with the atoms held. Those are the states that were stable in r²SCAN or might become so, and the hybrid hasn't tested any other charge. The valence-band top is the perfect cell's highest level, moved by DD-RSH-CAM's own step from its k-point to the true top, and the gap of 0.6 eV is DD-RSH-CAM's by our DFT code. The step from the perfect cell's highest filled level to the valence-band top is 0.47 eV, by two DD-RSH-CAM runs in our DFT code on r²SCAN+rVV10's structures: the perfect supercell at its one k-point, and the crystal's own cell on a k-mesh. Having only one k-point shifts that level, usually downwards through the exact exchange, and counting the step from it cancels that error. DD-RSH-CAM's share of exact exchange falls from 100% at short range to 9% at long range, which is the inverse of the crystal's electronic permittivity, and is half way between at 0.4 Å.", "As the Fermi level rises through the gap, the defect's charge goes from +1 to −1. (+1/−1) lies 0.19 eV above the valence-band top and 0.39 eV below the conduction-band bottom. It takes more than one electron at once (negative U), and there the charge 0 lies 0.18 eV higher.", "Counting from the valence-band top, the study from r²SCAN+rVV10's energies, in HSE06's gap of 0.7 eV, has (+1/−1) at 0.12 eV. That puts (+1/−1) 0.55 eV below HSE06's conduction-band bottom.", "At a charge of +1, it has 2 La at 2.32 to 2.45 Å, where Se had 1 Se at 2.48 Å (of which 1 Se is now 3.31 Å away), and lies 0.9 Å off the site. At a charge of −1, it has 2 La at 2.27 to 2.32 Å, where Se had 1 Se at 2.48 Å (of which 1 Se is now 2.99 Å away), and lies 1.2 Å off the site.", "Much of the conduction-band bottom lies on La, whose 4f levels r²SCAN+rVV10 misplaces, so the defect's levels are less sure than usual.", "The remaining notes are on the crystal's structure and ground state.", "In r²SCAN+rVV10, a gap as narrow as this crystal's is often half the real one, or less."]}, "run_times": {"this_property": ["Our DFT code, r²SCAN DFPT permittivity and Born charges with their ground state (12 atoms, 72 k-points, 270-point k-mesh for the density and further k-points of its own for the field's response): 2.6 min on 16 vCPUs (AMD EPYC).", "Our DFT code, RPA@r²SCAN dielectric matrix at one q-point with its ground state (12 atoms, 2 k-points, 1,300 empty bands, 150 eV screening cutoff): 32 s on 16 vCPUs (AMD EPYC).", "Our DFT code, DD-RSH-CAM single point (12 atoms, 72 k-points): 4.7 min on 16 vCPUs (AMD EPYC).", "Our DFT code, DD-RSH-CAM's screened stand-in single point with band energies (12 atoms, 72 k-points, bands at 2 k-points): 6.8 min on 16 vCPUs (AMD EPYC).", "Our DFT code, r²SCAN single point, 2 runs (12 atoms): 10 s (36 k-points) and 18 s (108 k-points) on 4 vCPUs (AMD EPYC).", "Our DFT code, r²SCAN single point with band energies (12 atoms, 72 k-points, bands at 147 k-points): 20 s on 16 vCPUs (AMD EPYC).", "Our DFT code, r²SCAN single point with band energies, 3 runs (12 atoms, 72 k-points): from 13 s (bands at 4 k-points) to 19 s (bands at 31 k-points) on 4 vCPUs (AMD EPYC), summing to 49 s.", "Our DFT code, HSE06 single point with band energies (12 atoms, 72 k-points, bands at 2 k-points): 6.6 min on 16 vCPUs (AMD EPYC).", "Our DFT code, r²SCAN DFPT Γ-point phonons, permittivity and Born charges with their ground state (12 atoms, 72 k-points, 270-point k-mesh for the density and further k-points of its own for the field's response): 4.4 min on 16 vCPUs (AMD EPYC).", "pydefect, finite-size charge corrections, 25 runs: 2 s each on 4 vCPUs, summing to 50 s.", "Our DFT code, DD-RSH-CAM single point of the perfect supercell for the step to the valence-band top (48 atoms, 1 k-point): 2.7 min on 16 vCPUs (Intel Xeon).", "Our DFT code, DD-RSH-CAM single point with band edges for the step to the valence-band top (12 atoms, 54 k-points): 54 s on 16 vCPUs (Intel Xeon).", "Its runs, timed or not, include those on the perfect crystal, and the semilocal search for the defect's structures."]}}